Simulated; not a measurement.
{"formula": "ZrS2", "space_group": "P-3m1", "property": "point defect", "of": {"defect": "Zr vacancy"}, "method": {"name": "r²SCAN+rVV10 supercell at one k-point, searched from several starting structures in PBEsol, corrected for its size, and set against HSE06's band edges", "program": "VASP 6.6.1, with our DFT code for the band edges and the permittivity, and pydefect 0.10.1 for the correction"}, "notes": ["Charges from +4 to −4 were calculated, in a supercell of 54 atoms whose images lie 11.0 Å apart. There, at one mean-value k-point, away from Γ, VASP relaxed 49 defect structures with PBEsol, and then, with r²SCAN+rVV10, the best at each charge that the defect held. A relaxation stops, often at its first step in the second functional, once it is predicted to gain under 4 meV more in the first or 8 meV in the second, and that gain is counted. One that runs out of steps may have up to 50 meV left. The size correction (after Kumagai and Oba) uses a static permittivity of 6 to 43 by axis.", "The remaining notes are on the crystal's structure and ground state.", "A crystal with this formula and space group has been made, but this one began from another, predicted structure, and needn't have the same arrangement of atoms.", "The gap in r²SCAN+rVV10 is typically 20 to 30% too narrow, by our tests."], "structure": {"cell": {"a": 3.674, "c": 5.862}, "sites": [["Zr", "1a", 0, 0, 0], ["S", "2d", "1/3", "2/3", 0.2461]], "relaxed_in": "r²SCAN+rVV10", "starting_structure": "a guess, made by putting other elements into another crystal's structure, and relaxing or resizing it with learned potentials"}, "values": {"host_band_gap_eV": 1.68, "stable_charges": [2, 0, -2, -4], "further_charges_may_be_stable": true, "transition_levels": [{"charges": "+2/0", "above_valence_band_eV": 0.13, "below_conduction_band_eV": 1.55}, {"charges": "0/-2", "above_valence_band_eV": 1.12, "below_conduction_band_eV": 0.56}, {"charges": "-2/-4", "above_valence_band_eV": 1.49, "below_conduction_band_eV": 0.19}], "formation_energy_with_fermi_level_at_valence_band_top_eV": {"+2": 2.98, "+1": 3.66, "0": 3.23, "-1": 4.74, "-2": 5.47, "-3": 7.47, "-4": 8.45}, "formation_energy_with_fermi_level_in_mid_gap_eV": 3.23, "growth_for_these_energies": {"favours_the_defect": "most", "chemical_potentials_from_elements_at_0_K_eV": {"Zr": -4.65}, "in_equilibrium_with": ["solid ZrS₃ from the Materials Project"]}, "opposite_growth": {"chemical_potentials_from_elements_at_0_K_eV": {"Zr": -2.79}, "in_equilibrium_with": ["solid Zr₅S₈ (structure by analogy)"], "adds_to_formation_energy_eV": 1.86}, "capture_of_a_carrier": {"charge_before": -1, "captures": "electron", "zero_phonon_line_eV": 0.95, "relaxation_energy_eV": 0.3, "mean_phonon_energy_meV": 29, "huang_rhys_factor": 10.3, "classical_barrier_to_nonradiative_capture_eV": 0.35, "emission_peak_if_radiative_eV": 0.65, "emission_width_at_300_K_eV": 0.31}}, "ground_state": {"method": "r²SCAN+rVV10", "program": "our DFT code", "energy_above_hull_meV_per_atom": 0, "magnetic_order": "none"}, "notes_on_the_results": {"notes": ["Aligned by the mean electrostatic potential, HSE06's valence-band top lies 0.31 eV below r²SCAN+rVV10's, and its conduction-band bottom 0.20 eV above r²SCAN+rVV10's, whose gap is 1.17 eV with the supercell's settings. Unless it is said below, a deep level stays put while those edges move, so its depth changes by that edge's shift.", "The level (+2/0) takes more than one electron at once (negative U), and there the charge +1 lies 0.55 eV higher. The level (0/−2) takes more than one electron at once (negative U), and there the charge −1 lies 0.39 eV higher. The level (−2/−4) takes more than one electron at once (negative U), and there the charge −3 lies 0.51 eV higher.", "At a charge of −4, its 6 nearest S (at first 2.57 Å away) move about 0.1 Å outwards. At a charge of −2, its 6 nearest S (at first 2.57 Å away) move by up to 0.3 Å outwards and 0.7 Å inwards, and two S have formed a bond of 2.10 Å. At a charge of 0, one S atom nearby moves 2.0 Å towards the site, and then has 2 S at 2.11 Å. At a charge of +2, one S atom nearby moves 1.4 Å towards the site, and then has 2 S at 2.07 to 2.15 Å, while 3 other S atoms move 0.8 to 1.1 Å, and 5 atoms have between them formed 3 S–S bonds of 2.07 to 2.15 Å.", "At a charge of −1 the defect can capture an electron from the conduction-band bottom, which frees 0.95 eV. The atoms then move, by 2.1 amu^½ Å in mass-weighted distance, and give 0.30 eV to phonons, so the emission peaks at 0.65 eV. Of that relaxation, 0.16 eV is the correction for the cell's size, mostly for the ions' polarisation beyond it. The motion and its forces are only those within the cell. By the forces that set off that motion, the phonons' mean energy is 29 meV, and so the Huang–Rhys factor is 10. That makes the band 0.22 eV wide at half its height in the cold, and 0.31 eV at 300 K. The two states' parabolas cross 0.35 eV up, which is the classical barrier to capture without light. Any error in HSE06's gap passes into these energies. This capture is at the level (−1/−2), 0.72 eV above the valence-band top and 0.95 eV below the conduction-band bottom. That isn't among the levels above, since the state at a charge of −1 misses being stable by 0.39 eV where it comes nearest. In that state, with one unpaired electron and 57% of the atoms' spin on two S, its 6 nearest S (at first 2.57 Å away) move by up to 0.3 Å outwards and 0.8 Å inwards, and two S have formed a bond of 2.09 Å. Stiff modes rule the phonons' mean energy, so the Huang–Rhys factor is a lower bound. In our tests in GaN, this method's emission peaks were 0.15 to 0.9 eV too low.", "At a charge of −2 or above, the vacancy's holes can bond the anions around it in many ways. So further starting structures brought those anions together, or moved one towards the empty site. The most promising new structures, if any, were also relaxed in r²SCAN+rVV10, and count where it finds them clearly lower. A still lower one isn't ruled out. That near the valence-band top, and at so high a charge, (+2/0) may not lie in the gap at all, given the error of the correction for the cell's size. That near the conduction-band bottom, and at so high a charge, (−2/−4) may not lie in the gap at all, given the error of the correction for the cell's size. Not every starting structure settled in the search for a distortion that traps a hole at a charge of −4, so a lower state at a charge of −3 may have been missed.", "These further numbers aren't settled. A state at a charge of +4 isn't counted, since a carrier is too loosely held for this method to be trusted on its energy. If it is counted, then by r²SCAN+rVV10's own states, at +4, +3, +2, +1, 0, −1, −2, −3 and −4, (+4/+2) lies 0.07 eV above the valence-band top. A carrier in a wide orbital is counted from its band edge there, and moves with it from r²SCAN to HSE06. The energy of so spread a hole depends on the cell. At its one k-point, the perfect crystal's highest filled level lies 0.19 eV below the valence-band top.", "The size correction reaches 1.8 eV, so the energy at a charge of −4 is less sure. The level (+2/0) lies inside r²SCAN's own valence band, and would leave the gap if it moved with that edge to HSE06's. The level (−2/−4) lies inside r²SCAN's own conduction band, and would leave the gap if it moved with that edge to HSE06's. Only the nearest neighbours are listed, so longer bonds may be left out.", "The remaining notes are on the crystal's structure and ground state.", "The crystal's relaxation began in space group P-3m1 with 9 atoms in the primitive cell, and ended within 0.03 Å of a smaller cell in that group."], "on_the_method": {"known_error": "This sort of defect wasn't checked systematically, but donors' levels deeper than 0.1 eV were 0.4 eV from measured ones on average, and anion vacancies' 0.6 eV; formation energies were 0.5 eV off for Schottky and Frenkel pairs, nearly all in halides, and a like calculation of neutral oxygen vacancies was 0.8 eV off."}}, "run_times": {"this_property": ["Our DFT code, r²SCAN single point, 2 runs (3 atoms): 3 s (144 k-points) and 4 s (700 k-points) on 4 vCPUs (AMD EPYC).", "Our DFT code, r²SCAN single point with band energies, 2 runs (3 atoms, 144 k-points): 4 s (bands at 41 k-points) and 6 s (bands at 127 k-points) on 4 vCPUs (AMD EPYC).", "Our DFT code, HSE06 single point with band energies (3 atoms, 288 k-points, bands at 3 k-points): 15 s on 16 vCPUs (Intel Xeon).", "Our DFT code, r²SCAN single point with band energies (3 atoms, 288 k-points, bands at 4 k-points): 4 s on 4 vCPUs (Intel Xeon).", "Our DFT code, r²SCAN DFPT Γ-point phonons, permittivity and Born charges with their ground state (3 atoms, 288 k-points, further k-points of its own for the field's response): 17 s on 4 vCPUs (Intel Xeon).", "pydefect, finite-size charge corrections, 49 runs: 2 to 4 s each on 4 vCPUs, summing to 1.9 min.", "Its runs, timed or not, include those on the perfect crystal, and any on an element, but not those behind its hull of competing phases."]}}